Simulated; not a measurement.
{"formula": "Sr2InTaO6", "space_group": "I4/m", "property": "electric field gradients and quadrupole couplings", "method": {"name": "r²SCAN", "program": "dft", "known_error": "In our tests on 74 crystals, 83 quadrupole couplings of various elements lay typically 10% from the measured ones, and within 25% four times in five, though small ones can be far off."}, "notes": ["The gradients are for atoms at rest. Vzz is the tensor's principal value of largest size. A coupling is the size of eQVzz/h, for the isotope's tabulated quadrupole moment Q (Stone, IAEA, INDC(NDS)-0833, 2021). A site's number counts its element's sites in the structure's order.", "Spin–orbit coupling is left out, which can move the gradients at and beside In and Ta. In our tests it moved some heavy elements' by next to nothing, and Bi's in Bi₂Se₃ by over half.", "The remaining notes are on the crystal's structure and ground state.", "A real form can lie above another if it is made at high pressure or temperature. DFT can also misrank two forms, as r²SCAN puts rutile above anatase, and hcp Co above bcc.", "In a wide-gap oxide of Ti, V, Nb, Ta, Mo or W, the gap in r²SCAN is typically 0 to 15% below the measured edge of absorption, by our tests."], "structure": {"cell": {"a": 5.707, "c": 8.248}, "sites": [["Sr", "4d", 0, 0.5, 0.25], ["In", "2a", 0, 0, 0], ["Ta", "2b", 0, 0, 0.5], ["O", "4e", 0, 0, 0.2596], ["O", "8h", 0.2063, 0.3144, 0]], "relaxed_in": "r²SCAN", "starting_structure": "a calculated one from the Materials Project"}, "values": {"sites": {"Sr": {"Vzz_1e21_V_per_m2": -6.69, "asymmetry": 0.0, "isotope": "87Sr", "quadrupole_coupling_size_MHz": 49.4, "highest_NQR_line_MHz": 8.23}, "In": {"Vzz_1e21_V_per_m2": 0.3, "asymmetry": 0.0, "Vzz_axis": "along c (towards a neighbouring O)", "isotope": "115In", "quadrupole_coupling_size_MHz": 5.62, "highest_NQR_line_MHz": 0.937}, "Ta": {"Vzz_1e21_V_per_m2": 2.13, "asymmetry": 0.0, "isotope": "181Ta", "quadrupole_coupling_size_MHz": 163, "highest_NQR_line_MHz": 35.0}, "O1": {"Vzz_1e21_V_per_m2": 2.81, "asymmetry": 0.0, "isotope": "17O", "quadrupole_coupling_size_MHz": 1.74, "highest_NQR_line_MHz": 0.521}, "O2": {"Vzz_1e21_V_per_m2": 3.46, "asymmetry": 0.27, "isotope": "17O", "quadrupole_coupling_size_MHz": 2.14, "highest_NQR_line_MHz": 0.634}}}, "ground_state": {"method": "r²SCAN", "program": "dft", "energy_above_hull_meV_per_atom": 7, "magnetic_order": "none"}, "notes_on_the_results": {"notes": ["By Löwdin's projections, In's p orbital along the axis of Vzz holds 0.42 electrons, and the two across it 0.42 each on average. These counts move charge from anions to cations, so they compare only between sites with like neighbours, and to about 0.03 electron. In our tests an imbalance of under 0.2 electron followed the gradient poorly.", "The remaining notes are on the crystal's structure and ground state.", "The crystal lies 7 meV per atom above another structure of this formula, a measured one (COD 1544359) in space group P2_1/c."]}, "run_times": {"this_property": ["r²SCAN single point with electric field gradients (10 atoms, 300 k-points): 9 s on 4 vCPUs (AMD EPYC).", "r²SCAN single point (10 atoms, 300 k-points): 12 s on 4 vCPUs (AMD EPYC).", "Together these used 84 vCPU-seconds."]}}